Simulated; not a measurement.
{"formula": "Ga8As7P", "space_group": "F-43m", "property": "point defect", "of": {"defect": "interstitial H"}, "method": {"name": "DD-RSH-CAM supercell at one k-point, with the atoms held where r²SCAN left them after a search in PBEsol, and corrected for its size", "program": "VASP 6.6.1, with our DFT code for the band gap and the permittivities, and pydefect 0.10.1 for the correction", "known_error": "Hydrogen's levels were 0.13 eV from measured ones on average in eight semiconductors."}, "notes": ["Charges from +1 to −1 were calculated, in a supercell of 64 atoms whose images lie 11.3 Å apart. There, at one mean-value k-point, away from Γ, VASP relaxed twelve defect structures with PBEsol, and then, with r²SCAN, the best at each charge that the defect held. A relaxation stops, often at its first step in the second functional, once it is predicted to gain under 4 meV more in the first or 8 meV in the second, and that gain is counted. One that runs out of steps may have up to 50 meV left. The size correction (after Kumagai and Oba) uses a static permittivity of 13.2.", "VASP then ran DD-RSH-CAM on four of the defect's structures and on the perfect cell, with the atoms held. Those are the states that were stable in r²SCAN or might become so, and the hybrid hasn't tested any other charge. The valence-band top is the perfect cell's highest level, moved by r²SCAN's step from its k-point to the true top, and the gap of 1.6 eV is DD-RSH-CAM's by our DFT code. DD-RSH-CAM's share of exact exchange falls from 100% at short range to 9% at long range, which is the inverse of the crystal's electronic permittivity, and is half way between at 0.4 Å.", "Only its likeliest places were calculated, so a lower one may have been missed. Only the nearest neighbours are listed, so longer bonds may be left out.", "The remaining notes are on the crystal's structure and ground state.", "The gap in r²SCAN is typically 20 to 30% too narrow, by our tests."], "values": {"host_band_gap_eV": 1.63, "stable_charges": [1, -1], "transition_levels": [{"charges": "+1/-1", "above_valence_band_eV": 1.04, "below_conduction_band_eV": 0.58}]}, "structure": {"cell": {"a": 11.278}, "sites": [["Ga", "16e", 0.1251, 0.1251, 0.1251], ["Ga", "16e", 0.6227, 0.6227, 0.6227], ["As", "4a", 0, 0, 0], ["As", "24g", -0.0001, 0.25, 0.25], ["P", "4b", 0.5, 0.5, 0.5]], "relaxed_in": "r²SCAN", "starting_structure": "an ordered model of a disordered alloy, made by putting other elements into a structure from the Materials Project or the Crystallography Open Database and relaxing it with the learned potential PET-OMat"}, "ground_state": {"method": "r²SCAN", "program": "our DFT code", "energy_above_hull_meV_per_atom": 3, "magnetic_order": "none"}, "notes_on_the_results": {"notes": ["As the Fermi level rises through the gap, the defect's charge goes from +1 to −1. (+1/−1) lies 1.04 eV above the valence-band top and 0.58 eV below the conduction-band bottom. It takes more than one electron at once (negative U), and there the charge 0 lies 0.39 eV higher.", "Counting from the valence-band top, the study from r²SCAN's energies, in HSE06's gap of 1.5 eV, has (+1/−1) at 0.91 eV. That puts (+1/−1) 0.58 eV below HSE06's conduction-band bottom.", "At a charge of +1, it has 1 P at 1.40 Å. At a charge of −1, it has 1 Ga at 1.63 Å."]}, "run_times": {"this_property": ["Our DFT code, r²SCAN DFPT permittivity and Born charges with their ground state (16 atoms, 4×4×4 k-mesh, 7×7×7 k-mesh for the density and further k-points of its own for the field's response): 45 s on 16 vCPUs (AMD EPYC).", "Our DFT code, RPA@r²SCAN dielectric matrix at one q-point with its ground state (16 atoms, 1 k-point, 1,496 empty bands, 150 eV screening cutoff): 26 s on 16 vCPUs (AMD EPYC).", "Our DFT code, DD-RSH-CAM single point (16 atoms, 4×4×4 k-mesh): 71 s on 16 vCPUs (AMD EPYC).", "Our DFT code, r²SCAN single point (16 atoms, 3×3×3 k-mesh): 8 s on 4 vCPUs (AMD EPYC).", "Our DFT code, HSE06 single point (16 atoms, 4×4×4 k-mesh): 50 s on 16 vCPUs (AMD EPYC).", "Our DFT code, r²SCAN single point with band energies (16 atoms, 4×4×4 k-mesh, bands at 4 k-points): 12 s on 4 vCPUs (AMD EPYC).", "Our DFT code, r²SCAN DFPT Γ-point phonons, permittivity and Born charges with their ground state (16 atoms, 4×4×4 k-mesh, 7×7×7 k-mesh for the density and further k-points of its own for the field's response): 97 s on 16 vCPUs (AMD EPYC).", "pydefect, finite-size charge corrections, 20 runs: 2 to 3 s each on 4 vCPUs, summing to 44 s.", "Its runs, timed or not, include those on the perfect crystal, and the semilocal search for the defect's structures."]}}